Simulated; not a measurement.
{"formula": "BN", "space_group": "P6_3/mmc", "property": "point defect", "of": {"defect": "S on N's site"}, "method": {"name": "r²SCAN+rVV10 supercell at one k-point, searched from several starting structures in PBEsol, corrected for its size, and set against HSE06's band edges", "program": "VASP 6.6.1, with our DFT code for the band edges and the permittivity, and pydefect 0.10.1 for the correction"}, "notes": ["Charges from +1 to −1 were calculated, in a supercell of 96 atoms whose images lie 10.0 Å apart. There, at one mean-value k-point, away from Γ, VASP relaxed nine defect structures with PBEsol, and then, with r²SCAN+rVV10, the best at each charge that the defect held. A relaxation stops, often at its first step in the second functional, once it is predicted to gain under 4 meV more in the first or 8 meV in the second, and that gain is counted. One that runs out of steps may have up to 50 meV left. The size correction (after Kumagai and Oba) uses a static permittivity of 3.0 to 6.3 by axis.", "The remaining notes are on the crystal's structure and ground state.", "A crystal with this formula and space group has been made, but this one began from another, predicted structure, and needn't have the same arrangement of atoms.", "The gap in r²SCAN+rVV10 is typically 20 to 30% too narrow, by our tests."], "caution": "Some of these results are doubtful; see the notes after them.", "values": {"host_band_gap_eV": 4.87, "stable_charges": [1, 0, -1], "transition_levels": [{"charges": "+1/0", "above_valence_band_eV": 3.93, "below_conduction_band_eV": 0.94}, {"charges": "0/-1", "above_valence_band_eV": 4.6, "below_conduction_band_eV": 0.27}], "formation_energy_with_fermi_level_at_valence_band_top_eV": {"+1": 0.15, "0": 4.08, "-1": 8.69}, "formation_energy_with_fermi_level_in_mid_gap_eV": 2.59, "growth_for_these_energies": {"favours_the_defect": "most", "chemical_potentials_from_elements_at_0_K_eV": {"S": -0.73, "N": -2.57}, "in_equilibrium_with": ["solid BS from our own calculations"]}, "unpaired_electrons": {"+1": 0, "0": 1, "-1": 0}, "capture_of_a_carrier": {"charge_before": 0, "captures": "hole", "zero_phonon_line_eV": 3.93, "relaxation_energy_eV": 0.55, "mean_phonon_energy_meV": 90, "huang_rhys_factor": 6.1, "classical_barrier_to_nonradiative_capture_eV": 5.24, "emission_peak_if_radiative_eV": 3.39, "emission_width_at_300_K_eV": 0.54}}, "measured": ["Measured on BN (cubic, F-43m): defect level below the conduction band 0.32 eV (single crystal, for S, donor, activation energy)."], "structure": {"cell": {"a": 2.5, "c": 6.587}, "sites": [["B", "2b", 0, 0, 0.25], ["N", "2c", "1/3", "2/3", 0.25]], "relaxed_in": "r²SCAN+rVV10", "starting_structure": "a calculated one from the Alexandria database"}, "ground_state": {"method": "r²SCAN+rVV10", "program": "our DFT code", "energy_above_hull_meV_per_atom": 0, "magnetic_order": "none"}, "notes_on_the_results": {"notes": ["The perfect crystal gains by a distortion that a defect or a carrier set off in another calculation, so it is probably unstable at 0 K, and these numbers are for the undistorted form.", "Aligned by the mean electrostatic potential, HSE06's valence-band top lies 0.53 eV below r²SCAN+rVV10's, and its conduction-band bottom 0.19 eV above r²SCAN+rVV10's, whose gap is 4.16 eV with the supercell's settings. Unless it is said below, a deep level stays put while those edges move, so its depth changes by that edge's shift.", "At a charge of +1, it has 3 B at 1.80 Å, where N had 3 B at 1.44 Å, and lies 0.9 Å off the site. At a charge of 0, with one unpaired electron and 50% of the atoms' spin on three B and one S, it has 3 B at 1.84 Å, where N had 3 B at 1.44 Å, and lies 1.0 Å off the site. At a charge of −1, it has 3 B at 1.89 Å, where N had 3 B at 1.44 Å, and lies 1.1 Å off the site.", "At a charge of 0 the defect can capture a hole from the valence-band top, which frees 3.93 eV. The atoms then move, by 1.5 amu^½ Å in mass-weighted distance, and give 0.55 eV to phonons, so the emission peaks at 3.39 eV. Of that relaxation, 0.12 eV is the correction for the cell's size, mostly for the ions' polarisation beyond it. The motion and its forces are only those within the cell. By the forces that set off that motion, the phonons' mean energy is 90 meV, and so the Huang–Rhys factor is 6.1. That makes the band 0.52 eV wide at half its height in the cold, and 0.54 eV at 300 K. The two states' parabolas cross 5.2 eV up, which is the classical barrier to capture without light. Any error in HSE06's gap passes into these energies. Stiff modes rule the phonons' mean energy, so the Huang–Rhys factor is a lower bound. In our tests in GaN, this method's emission peaks were 0.15 to 0.9 eV too low.", "N₂ is taken as no richer than at 1000 K and 1 bar, and all else is at 0 K. The supercell's shape and volume were held, and the strain around this S reaches its images, so the formation energies may be too high or too low.", "Only the nearest neighbours are listed, so longer bonds may be left out. HSE06 often makes so wide a gap too narrow, by a few tenths of an eV or, in the widest, by over 2 eV, so levels may lie further from one edge or both than is given, and one just inside the true gap may be missed. The edges' error also passes into the formation energies of charged states, and of those with a shallow or localised carrier."], "on_the_method": {"known_error": "Twenty donors' levels were 0.15 eV from measured ones on average, but the seven deeper than 0.1 eV were 0.4 off and the worst 1.4; formation energies were 0.5 eV off for Schottky and Frenkel pairs, nearly all in halides, and a like calculation of neutral oxygen vacancies was 0.8 eV off."}}, "run_times": {"this_property": ["Our DFT code, r²SCAN single point, 2 runs (4 atoms): 3 s (324 k-points) and 4 s (1,350 k-points) on 4 vCPUs (AMD EPYC).", "Our DFT code, r²SCAN single point with band energies, 4 runs (4 atoms, 324 k-points): from 3 s (bands at 15 k-points) to 5 s (bands at 158 k-points) on 4 vCPUs (AMD EPYC), summing to 15 s.", "Our DFT code, HSE06 single point with band energies (4 atoms, 192 k-points, bands at 5 k-points): 9 s on 16 vCPUs (AMD EPYC).", "Our DFT code, r²SCAN single point with band energies (4 atoms, 720 k-points, bands at 4 k-points): 4 s on 4 vCPUs (AMD EPYC).", "Our DFT code, r²SCAN DFPT Γ-point phonons, permittivity and Born charges with their ground state (4 atoms, 324 k-points, further k-points of its own for the field's response): 11 s on 4 vCPUs (AMD EPYC).", "pydefect, finite-size charge corrections, 9 runs: 3 s each on 4 vCPUs (AMD EPYC), summing to 27 s.", "Its runs, timed or not, include those on the perfect crystal, and any on an element, but not those behind its hull of competing phases."]}}